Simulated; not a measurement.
{"film": "amorphous In–Ga–Zn oxide (In:Ga:Zn = 3:2:1)", "defect": "an oxygen vacancy", "method": "Plane-wave PAW DFT in VASP 6.6.1, with the potentials In_d, Ga_d_GW, Zn, O and H, at 450 eV, in a periodic amorphous cell of about 72 metal atoms, made self-consistent at the one k-point (¼, ¼, ¼). Each run begins with a rough one in PBEsol, which in a charged cell gives a BRMIX warning, as it starts from neutral atoms. Every run is a single point at a structure that r²SCAN relaxed in our DFT code, in a cell that a learned potential had quenched. A defect's structure is a minimum from a search about one site. It needn't be the lowest there, nor its charge the stable one. The cell has one defect for about 100 O, and a uniform background cancels any charge. Its O are matched to the perfect film's by the least movement, which also names any vacant site, and a distance from the defect is from the nearest of that site and its H. r²SCAN and LAK are meta-GGAs, and HSE06 is a screened hybrid. A shift is a core electron's binding energy, as XPS sees it, less its element's mean in the perfect cell. An initial-state shift has no hole, and is that of the depth of r²SCAN's 1s level, for the metals too. A shift with the hole comes from the cost in total energy of taking an electron from one atom's O 1s, In 3d, Ga 2p or Zn 2p shell and out of the cell, while the valence electrons relax, without spin, and the atoms and the other core electrons are held. That cost less the 1s level's depth is set against its mean over eight O, or two atoms of that metal, drawn at random from the perfect cell, and the difference is added to the initial-state shift. A defect's cell is aligned with the perfect one on the levels of the half of the atoms that lie furthest from the defect. The atoms described are any hydroxyl's O, the nearest metal to any H on metal and, where electrons are trapped, the nearby metal or pair of metals whose spheres gain most s electrons in r²SCAN. Beside an H, those must also match the metals that hold the electrons in our DFT code. If that leaves no O or no metal, the most changed one is added, which is that within 4 Å whose 1s level the defect moves most, up or down. In, Ga and Zn count as bonded to O within 2.65, 2.35 and 2.5 Å, and to H within 2.45, 2.2 and 2.25, and H to O within 1.3.", "film's_making": "The film is modelled by 8 cubic, periodic and stoichiometric cells of 174 atoms, with no surface and no hydrogen of their own. A learned potential cooled each from a melt, at 10 K/ps from 1,900 to 700 K, at no pressure. r²SCAN relaxed the cells to zero pressure, though a cube keeps a shear stress of about 1 GPa, and aged them: it put a vacancy (neutral, and +2) or a proton at each O, or a hydride beside each metal atom, relaxed, undid that and relaxed again, and kept any form that was over 0.04 eV lower with no O–O or metal–metal bond. A wider search can still find lower ones. A sputtered or ALD film isn't made so, and its structure may differ.", "known_errors": "An initial-state shift can have the wrong sign beside a defect: in our first 450 or so defects, r²SCAN's hole added 0.4 to 1.0 eV at a hydroxyl, and took 0.3 to 1.0 eV from a metal with trapped electrons, 0.2 ± 0.1 from a hydride's metal and 0.1 ± 0.2 from an O beside a vacancy. Beside a charged defect that was alone, with no free carriers, the shifts would be roughly 0.2 eV higher for each positive charge and lower for each negative one, which can be 100% of them, and that isn't added. The few drawn atoms leave the zero of the shifts with a hole unsure by about 0.04 eV, or 8% of a shift of 0.5 eV. In five defects' cells, a cutoff of 600 eV or four k-points moved r²SCAN's shifts by at most 0.01 eV, or 2% of their mean size. Between gases, such shifts were within about 5% of those of PySCF with all electrons, though each metal had only two or three gases. No larger cell was tried, and no second code has repeated a film.", "lab_check": "Against hydroxyls' measured O 1s shifts in eight crystalline hydroxides and oxyhydroxides, r²SCAN's were 14% (0.16 eV) off on average, mostly too small, which passes our bar of 25%. LAK's and HSE06's were 12% off. In amorphous InGaZnO₄, ZnGa₂O₄ and ZnAl₂O₄, seven separations of O 1s from a metal's line, less the same in that metal's own oxide, were 92% (0.23 eV) off in r²SCAN, which misses that bar, though the sources themselves scatter by 0.1 to 0.3 eV. The shifts of metal–metal bonds in GaSe and InSe had the right sign and were 33% too small, but are too few for a test. No shift at a vacancy or a hydride was checked.", "series": "XPS shifts: oxygen vacancies in amorphous In–Ga–Zn oxide (In:Ga:Zn = 3:2:1)", "cell": {"name": "cell 3, site 121", "atoms_with_no_defect": "In36 Ga24 Zn12 O102", "side_Å": 12.99, "film's_density_g/cm³": 6.15}, "charge": "+2", "metals_about_the_vacant_site_in_the_perfect_film": "InGa2", "atoms_within_4_Å_of_the_defect_or_described_below,_by_their_numbers_in_this_cell,_xyz_in_Å": "the vacant site: 0.00 0.00 0.00; O 133: 0.56 0.02 1.68; In 24: 0.49 -1.77 0.40; O 162: -1.04 -1.62 -1.03; Ga 45: -1.00 0.95 1.73; O 154: -0.80 2.32 0.45; Ga 37: -1.47 -0.31 -2.21; O 141: 2.00 -1.90 -1.27; O 110: 0.10 0.10 -3.09; O 87: -1.17 -2.47 1.62; O 157: -2.25 1.29 -1.87; O 84: -2.51 -0.12 1.98; Ga 47: 1.44 -1.13 -2.87; O 75: 2.42 2.39 -0.48; O 163: 2.22 -2.09 1.67; Ga 55: -1.77 2.83 -1.06; Ga 46: 2.48 2.24 1.35; Ga 38: -2.80 -2.29 0.74; In 28: 1.66 -0.75 3.40; O 138: -3.70 -1.22 -0.49; O 144: 3.68 0.77 1.17; O 142: 0.56 -3.90 -0.40; O 101: 2.94 0.13 -2.66; O 85: -1.22 2.22 3.08", "about_this_form": ["The film doesn't go back once this defect is undone, so its changes include a lasting rearrangement."], "atoms": [{"line": "O 1s of atom 84", "is": "the most changed O within 4 Å", "neighbours_(and_how_many_O_each_metal_has)": "Ga at 1.87 Å (4 O), Zn at 1.95 Å (4 O), In at 2.07 Å (4 O)", "from_the_defect_Å": 3.2, "in_the_perfect_film": "Ga at 1.94 Å (5 O), Zn at 1.94 Å (4 O), In at 2.03 Å (5 O)", "moved_from_there_Å": 0.49, "initial-state_shift_in_r²SCAN_eV": 0.57, "of_which_the_change_from_the_perfect_film_eV": 0.71, "shift_with_the_hole_eV": {"r²SCAN": 0.54, "LAK": 0.55, "HSE06": 0.55}}, {"line": "Ga 2p of atom 55", "is": "the most changed metal within 4 Å", "neighbours": "O at 1.81, 1.81, 1.86 and 1.94 Å; nearest metal Zn at 3.11 Å", "from_the_defect_Å": 3.5, "in_the_perfect_film": "O at 1.89, 1.91, 1.95, 1.95 and 2.07 Å; nearest metal Zn at 2.93 Å", "moved_from_there_Å": 0.39, "initial-state_shift_in_r²SCAN_eV": -0.7, "of_which_the_change_from_the_perfect_film_eV": -0.59, "shift_with_the_hole_eV": {"r²SCAN": -0.67, "LAK": -0.69, "HSE06": -0.71}}], "other_atoms_within_4_Å": {"columns": "the atom (and its neighbours), its distance from the defect in Å, its initial-state shift in r²SCAN, and the change in that from the perfect film, in eV", "rows": ["O 133 (In2Ga, was In2Ga2) 1.77 0.15 0.27", "In 24 (6 O) 1.88 -0.16 0.17", "O 162 (In2Ga, was In2Ga2) 2.18 -0.27 -0.69", "Ga 45 (4 O, was 5 O) 2.22 0.05 0.35", "O 154 (InGa2) 2.50 -0.04 -0.03", "Ga 37 (4 O) 2.67 -0.40 -0.27", "O 141 (InGa2) 3.03 -0.28 -0.15", "O 110 (Ga2Zn) 3.09 0.14 0.08", "O 87 (InGaZn, was In2Zn2) 3.18 -0.36 -0.36", "O 157 (InGa2) 3.20 -0.29 -0.27", "Ga 47 (5 O) 3.41 -0.04 0.07", "O 75 (In2Ga) 3.43 0.10 0.05", "O 163 (In3Zn) 3.47 0.28 -0.13", "Ga 46 (4 O, was 5 O) 3.60 0.32 0.22", "Ga 38 (4 O) 3.69 -0.28 -0.34", "In 28 (5 O) 3.86 0.34 0.22", "O 138 (InGa2) 3.93 -0.65 -0.62", "O 144 (In2Ga2) 3.94 0.59 0.23", "O 142 (In3Ga, was In2Zn) 3.96 -0.22 0.31", "O 101 (In3Ga, was In2Ga) 3.97 -0.36 0.11", "O 85 (In2Ga2, was InGa2) 3.98 -0.02 0.48"]}, "initial-state_shifts_in_r²SCAN_of_the_cell's_101_O": {"mean_change_from_the_perfect_film_of_the_15_within_4_Å_eV": 0.0, "greatest_eV": {"here": 0.72, "at_the_same_sites_in_the_perfect_film": 0.74}, "number_over_+0.8_eV": {"here": 0, "at_the_same_sites_in_the_perfect_film": 0}}, "rough_addition_to_the_shifts_beside_the_defect_if_it_were_alone,_with_no_background_or_free_carriers,_as_a_point_charge_in_the_film's_calculated_static_permittivity_eV": 0.37, "mean_seconds_for_one_hole_on_16_vCPUs,_with_the_last_two_starting_from_r²SCAN's_orbitals": {"the start in PBEsol": 253, "r²SCAN": 364, "LAK": 487, "HSE06": 3120}, "run_times": ["r²SCAN ground state, with core levels and field gradients, in VASP, 2 runs (173 to 174 atoms): 565 to 928 s each on 16 vCPUs (AMD EPYC, Intel Xeon).", "single points with a core hole in r²SCAN, then LAK, then HSE06, in VASP, 2 runs (173 atoms): 3,675 to 4,774 s each on 16 vCPUs (AMD EPYC).", "LAK ground state, with core levels and field gradients, in VASP (173 atoms): 824 s on 16 vCPUs (AMD EPYC).", "HSE06 ground state, with core levels and field gradients, in VASP (173 atoms): 4,426 s on 16 vCPUs (AMD EPYC)."]}